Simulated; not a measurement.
{"formula": "GeV4Se8", "space_group": "I-4m2", "property": "magnetocrystalline anisotropy and orbital moments", "method": {"name": "r²SCAN with spin–orbit coupling, in the projected form, by second variation, summed by tetrahedra, without the spins' canting", "program": "dft", "known_error": "On 20 ferromagnetic metals in our tests, given their measured structures and orders, it had the measured easy direction for 16 and the anisotropy constant within a factor of two for 10, but another order can reverse its sign. r²SCAN has no unique form for spins that can tilt. On 60 random magnets with small cells, in the DFT code but with smearing, older PAW data and coarser k-meshes, the spin–orbit part in its multicollinear form, which we trust less, differed from the projected form's by a median of 21%, and had the other sign for 6."}, "notes": ["The anisotropy field is 2K/M, the magnetic hardness is √(K/μ₀M²), and the bound on the energy product is for a coercivity as large as that field.", "An element's sites are numbered as they come in the structure.", "The remaining notes are on the crystal's structure and ground state.", "Without a U, r²SCAN can turn an insulating sulfide or selenide with moments into a metal, as r²SCAN did GaV₄S₈ in our tests, though most such metals had no gap in HSE06 either.", "r²SCAN can give a metal moments that are too large, or that the real one lacks, and can choose the wrong order."], "structure": {"cell": {"a": 7.421, "c": 10.172}, "sites": [["Ge", "2a", 0, 0, 0], ["V", "8i", 0.2261, 0, 0.3982], ["Se", "8i", 0.244, 0, 0.6343], ["Se", "8i", 0.2742, 0, 0.1343]], "relaxed_in": "r²SCAN", "starting_structure": "a calculated one from the Materials Project"}, "values": {"anisotropy_constant_MJ_per_m3": 0.062, "anisotropy_energy_meV_per_magnetic_atom": 0.027, "easy_axis": "c", "direction_is_clear_of_the_k_point_error": true, "anisotropy_field_T": 0.48, "magnetic_hardness_parameter": 0.87, "bound_on_the_energy_product_kJ_per_m3": 20, "spin_magnetisation_T": 0.32, "orbital_moments_μB": {"spins along c": {"V": -0.019, "Se2": 0.002, "Se1": 0.008}, "spins along a": {"V": -0.02, "Se2": 0.002, "Se1": 0.008}}}, "ground_state": {"method": "r²SCAN", "program": "dft", "energy_above_hull_meV_per_atom": 0, "magnetic_order": "ferromagnetic"}, "notes_on_the_results": {"notes": ["Spin–orbit coupling is added to the collinear state by second variation. In r²SCAN the spin moments within atomic spheres are Ge 0.04, V 1.78, Se2 −0.06, Se1 −0.12 μB.", "The easy axis is c. Spins at right angles to it, along a, cost 0.0269 meV per magnetic atom more, so K = 0.062 MJ/m³, to within about 0.026 from the k-points and how they are summed.", "In meV per magnetic atom, the energy along a less that along c is made of +0.050 from spin–orbit coupling in second variation with smearing, −0.022 from removing the smearing and −0.001 from the dipolar fields between the atoms (without a sample's shape). Half the change in each element's spin–orbit energy is Ge +0.008, V +0.053, Se −0.006. That splits what two elements cause together equally between them, and would add up to the first part if second order were exact.", "Orbital moments are means over a site's atoms, projected on orthogonalised (Löwdin) atomic orbitals, in second variation, and positive where parallel to the atom's spin.", "The dipolar part is summed over the spin density of the run without spin–orbit coupling. It leaves out each atom's field on itself, taking an atom to be all the points that lie nearest to it. With touching spheres as the atoms, it would be −0.0015 meV per magnetic atom, in place of −0.0012.", "In its projected form, r²SCAN sees the spin density only along the direction that is being tested, so a tilt of the spins away from that direction has no exchange field. Symmetry lets the spins cant when they lie along some of these directions. The projected form leaves out the energy of that canting, which can exceed the whole anisotropy, and reverse its sign.", "The finest k-mesh has 3,375 points. The directions' energies are summed on it by tetrahedra, which have no smearing but converge more slowly with the k-mesh. The density, the spin and orbital moments and the elements' shares have a Gaussian smearing of 0.1 eV. The PAW data and the cutoff, of 495 eV, are the defaults of the DFT code.", "The anisotropy is for 0 K, and includes the dipolar energy. We haven't tested the orbital moments against measurements. The anisotropy belongs to the distorted crystal, and can be quite different in space group F-43m, with which the relaxation began.", "The remaining notes are on the crystal's structure and ground state.", "The crystal's relaxation began in space group F-43m with 13 atoms in the primitive cell, and didn't keep that symmetry."]}, "run_times": {"this_property": ["r²SCAN single point (13 atoms, 5×5×5 k-mesh, spin-polarised): 84 s on 4 vCPUs (Intel Xeon).", "NumPy and SciPy, dipolar sum over the spin density: 29 s on 4 vCPUs (Intel Xeon).", "r²SCAN single point with force-theorem magnetic anisotropy, continued from the converged state, 2 runs (13 atoms, 5×5×5 k-mesh, spin-polarised): 16 min (10×10×10 k-mesh for the non-self-consistent bands) and 34 min (15×15×15 k-mesh for the non-self-consistent bands) on 4 vCPUs (Intel Xeon).", "Together these used 3.5 vCPU-hours."]}}